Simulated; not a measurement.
{"formula": "Fe3Co", "space_group": "I4/mmm", "property": "plasma frequency and Fermi velocity", "method": {"name": "r²SCAN", "program": "The DFT code and BoltzTraP2 26.3.1", "known_error": "In our tests on 28 metals, its plasma frequencies missed the measured ones by 13% in the median and were mostly too high, most of all in the magnets Fe and FeSn, at 1.7 and 2.6 times the measured."}, "notes": ["BoltzTraP2 interpolated the bands from 3434 irreducible k-points. The sums over the Fermi surface are at 300 K, without spin–orbit coupling. The plasma frequency is Drude's, unscreened. All electrons are taken to have one mean free path λ, which isn't calculated. Correlations that make electrons heavier are left out.", "These are the figures of the magnetic order that is given, and can change much with that order.", "The remaining notes are on the crystal's structure and ground state.", "r²SCAN puts the magnetic metals Cr, Fe and Co too low in energy beside many of their compounds, so one that has been made can seem unstable, most of all where that element is among its competing phases.", "r²SCAN can give a metal moments that are too large, or that the real one lacks, and can choose the wrong order."], "caution": "The crystal's structure or ground state is in some doubt; see the notes after the results.", "structure": {"cell": {"a": 4.018, "c": 11.35}, "sites": [["Fe", "4c", 0, 0.5, 0], ["Fe", "4d", 0, 0.5, 0.25], ["Fe", "4e", 0, 0, 0.1237], ["Co", "4e", 0, 0, 0.3742]], "relaxed_in": "r²SCAN", "starting_structure": "a calculated one from the Alexandria database"}, "values": {"plasma_frequency_eV": 5.72, "rms_fermi_velocity_1e5_m_per_s": 6.35, "resistivity_times_mean_free_path_1e-16_ohm_m2": 11.4, "lowest_plasma_frequency_eV": 5.68, "highest_plasma_frequency_eV": 5.81, "resistivity_times_mean_free_path_along_best_axis_1e-16_ohm_m2": 11.3, "resistivity_times_mean_free_path_along_worst_axis_1e-16_ohm_m2": 11.5, "spin_polarisation_of_current_percent": 59}, "ground_state": {"method": "r²SCAN", "program": "dft", "energy_above_hull_meV_per_atom": 11, "magnetic_order": "ferromagnetic"}, "notes_on_the_results": {"notes": ["The plasma frequency is 5.68 eV in the ab plane and 5.81 along c, with a root mean square of 5.72.", "The resistivity times λ is 11.5 × 10⁻¹⁶ Ω m² in the ab plane and 11.3 along c, with a harmonic mean of 11.4.", "The mean plasma frequency is 5.10 eV for the majority spin and 2.59 eV for the minority spin, which add in squares. In these sums the two spins have 0.12 and 0.23 states per eV and atom, with root-mean-square velocities of 9.61 and 3.56 × 10⁵ m/s. With one relaxation time, the current's spin polarisation is 59%, in favour of the majority spin.", "The remaining notes are on the crystal's structure and ground state.", "Another structure of this formula, one from the Materials Project in space group P4/mmm, lies 6 meV per atom below the crystal."]}, "run_times": {"this_property": ["r²SCAN single point with band energies, 19 runs (8 atoms, 864 k-points, spin-polarised): from 13 s (bands at 87 k-points) to 27 s (bands at 429 k-points) on 16 vCPUs (AMD EPYC), summing to 6.8 min.", "BoltzTraP2, band interpolation and Boltzmann transport, 4 runs (8 atoms, 17 bands): from 34 s (187 irreducible k-points) to 40 s (1,237 irreducible k-points) on 4 vCPUs (AMD EPYC), summing to 2.5 min.", "BoltzTraP2, band interpolation and Boltzmann transport (8 atoms, 17 bands, 3,434 irreducible k-points): 73 s on 32 vCPUs (AMD EPYC).", "Together these used 2.6 vCPU-hours."]}}